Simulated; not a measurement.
{"formula": "Ca2Ir5SnSi2", "space_group": "P4/mbm", "property": "relaxed structure and formation energy", "method": {"name": "r²SCAN", "program": "our DFT code", "known_error": "On alloys and other crystals with few anions or none in our tests, it missed measured formation enthalpies by 0.05 eV per atom and volumes by 1.5% on average. Its competing phases and elements may have used any of our builds. Put on one zero, their energies agreed within 0.13 meV per atom in nine of ten, but about one magnetic run in fifty ended in another state."}, "notes": ["A learned potential took the relaxation's first steps, and DFT finished it. No distortion of lower symmetry was looked for, except any that an order of spins or orbitals brings, so the crystal may be unstable against one.", "The values with spin–orbit coupling rest on a further run, with no atom moved. All the others leave it out. In our tests on six compounds, our DFT code and VASP differed by 0.01 eV per atom on average in the coupling's effect on the formation energy.", "The hull is built from a list of measured and predicted phases of these elements, in the same method. Most of those were relaxed by a learned potential and then loosely by DFT, which in a few left the potential's cell as it was.", "In our tests the cohesive energies of 22 transition metals missed by 0.4 eV per atom on average, and a compound carries its elements' errors in proportion.", "The states at the Fermi level are averaged over about 0.1 eV.", "A label such as Ir1 counts that element's sites, in the structure's order.", "The formation energy is relative to fcc Ca, fcc Ir, grey Sn and diamond Si.", "Our list of phases has no other structure of this formula, so none was compared.", "r²SCAN puts grey tin, the reference for Sn, about 0.1 eV per atom too far below white tin, the metal (against the real difference in Mehl et al., arXiv:2010.07168). So a metal's formation energy can be about 0.1 eV too high for each Sn atom, as our fit to measured intermetallics also finds, with a wide scatter. That changes its energy above the hull only where elemental Sn is a competing phase."], "values": {"formation_energy_eV_per_atom": -0.683, "energy_above_hull_meV_per_atom": 85, "cohesive_energy_eV_per_atom": 5.92, "band_gap_eV": 0.0, "states_at_fermi_level_per_eV_per_atom": 0.24, "unenhanced_sommerfeld_coefficient_mJ_per_K2_per_mol_of_atoms": 0.55, "density_g_per_cm3": 12.17, "volume_Å3_per_atom": 16.59, "magnetic_order": "none", "formation_energy_with_spin_orbit_eV_per_atom": -0.654, "band_gap_with_spin_orbit_eV": 0.0, "states_at_fermi_level_with_spin_orbit_per_eV_per_atom": 0.23, "dimensions_of_bonding": 3, "is_polar": false, "nearest_neighbours_Å": {"Ir–Si": 2.4, "Ca–Si": 2.79, "Ir–Sn": 2.82}, "neighbours": {"Ca": "3 Si (1 at 2.79 and 2 at 2.96 Å), 10 Ir (2 at 2.98, 4 at 3.07 and 4 at 3.14 Å) and 2 Ca at 3.47 Å", "Ir1": "4 Si at 2.43 Å, 4 Ir at 2.86 Å and 4 Ca at 2.98 Å", "Ir2": "2 Si at 2.40 Å (93° apart), 2 Sn at 2.82 Å, 4 Ir (1 at 2.86, 1 at 2.97 and 2 at 3.14 Å) and 4 Ca (2 at 3.07 and 2 at 3.14 Å)", "Sn": "8 Ir at 2.82 Å [cube]", "Si": "6 Ir (4 at 2.40 and 2 at 2.43 Å) and 3 Ca (1 at 2.79 and 2 at 2.96 Å)"}, "shortest_distances_of_other_pairs_Å": {"Si–Si": 3.41, "Sn–Sn": 3.47, "Ca–Sn": 3.61, "Sn–Si": 3.88}, "lowest_mixture_of_other_formulas": [{"formula": "Ca5Ir19Si12", "space_group": "P-62m", "share_of_atoms": 0.6, "formation_energy_eV_per_atom": -0.89, "structure_is_by_analogy": true}, {"formula": "CaIr2", "space_group": "P6_3/mmc", "share_of_atoms": 0.2, "formation_energy_eV_per_atom": -0.545, "structure_is_by_analogy": true}, {"formula": "CaIrSn2", "space_group": "Cmcm", "share_of_atoms": 0.2, "formation_energy_eV_per_atom": -0.629, "structure_is_from": "the Materials Project"}], "energy_above_that_mixture_meV_per_atom": 85}, "structure": {"cell": {"a": 9.785, "c": 3.465}, "sites": [["Ca", "4g", 0.1751, 0.6751, 0], ["Ir", "2c", 0, 0.5, 0.5], ["Ir", "8j", 0.0691, 0.2163, 0.5], ["Sn", "2a", 0, 0, 0], ["Si", "4g", 0.3769, 0.8769, 0]], "relaxed_in": "r²SCAN", "before_relaxation": {"source": "a calculated one from the Alexandria database", "space_group": "P4/mbm", "cell": {"a": 9.878, "c": 3.479}, "sites": [["Ca", "4g", 0.1751, 0.6751, 0], ["Ir", "2c", 0, 0.5, 0.5], ["Ir", "8j", 0.0691, 0.2157, 0.5], ["Sn", "2a", 0, 0, 0], ["Si", "4g", 0.377, 0.877, 0]]}}, "notes_on_the_results": {"notes": ["No lower state came from starting with parallel spins.", "Its electrons could fill whole bands, but these overlap the next by at least 1.88 eV."]}, "run_times": {"relaxation_and_ground_state": ["The learned potential PET-MAD, first guess at the structure, which DFT may not use (20 atoms): 14 s on 4 vCPUs (AMD EPYC).", "Our DFT code, r²SCAN single point, 4 runs (20 atoms): from 25 s (90 k-points, light settings) to 51 s (90 k-points, spin-polarised, light settings) on 4 vCPUs (Intel Xeon), summing to 2.6 min.", "Our DFT code, r²SCAN single point (20 atoms, 252 k-points): 13 s on 16 vCPUs (Intel Xeon).", "Our DFT code, r²SCAN relaxation (20 atoms, 112 k-points, 5 steps): 23 s on 16 vCPUs (Intel Xeon).", "Our DFT code, r²SCAN single point with band energies (20 atoms, 126 k-points, bands at 96 k-points): 27 s on 16 vCPUs (Intel Xeon).", "Our DFT code, r²SCAN single point with density of states (20 atoms, 81 k-points, 648-point k-mesh for the density of states): 17 s on 16 vCPUs (Intel Xeon).", "Our DFT code, r²SCAN+SOC single point with density of states (20 atoms, 81 k-points, 648-point k-mesh for the density of states): 98 s on 16 vCPUs (Intel Xeon).", "Together these used 59 vCPU-minutes."]}}